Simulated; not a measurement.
{"formula": "V6CrCo", "space_group": "Pm-3", "property": "relaxed structure and formation energy", "method": {"name": "r²SCAN", "program": "dft", "known_error": "On magnetic metals in our tests, it missed measured formation enthalpies by 0.08 eV per atom and volumes by 2% on average. Its competing phases and elements may have used any of our builds. Put on one zero, their energies agreed within 0.13 meV per atom in nine of ten, but about one magnetic run in fifty ended in another state."}, "notes": ["A learned potential took the relaxation's first steps, and DFT finished it. No distortion of lower symmetry was looked for, except any that an order of spins or orbitals brings, so the crystal may be unstable against one.", "The hull is built from a list of measured and predicted phases of these elements, in the same method. Most of those were relaxed by a learned potential and then loosely by DFT, which in a few left the potential's cell as it was.", "In our tests the cohesive energies of 22 transition metals missed by 0.4 eV per atom on average, and a compound carries its elements' errors in proportion.", "The states at the Fermi level are averaged over about 0.1 eV.", "The formation energy is relative to bcc V, antiferromagnetic bcc Cr and ferromagnetic fcc Co (lower in r²SCAN than its usual form).", "Our list of phases has no other structure of this formula, so none was compared.", "r²SCAN puts the magnetic metals Cr, Fe and Co too low in energy beside many of their compounds, so one that has been made can seem unstable, most of all where that element is among its competing phases. In our tests, the formation energies of CoSb, Co₂P, Zr₂Co, HfCo₂, FeGe, FeSi and Cr₃Si lay about 0.1 to 0.2 eV per atom above measured ones, but those of Pt's alloys with Cr or Fe (CrPt₃, FePt, FePt₃ and Fe₃Pt) lay about as far below.", "r²SCAN can give a metal moments that are too large, or that the real one lacks, and can choose the wrong order."], "structure": {"cell": {"a": 4.659}, "sites": [["V", "6f", 0.2519, 0, 0.5], ["Cr", "1a", 0, 0, 0], ["Co", "1b", 0.5, 0.5, 0.5]], "relaxed_in": "r²SCAN", "before_relaxation": {"source": "a calculated one from the Alexandria database", "space_group": "Pm-3", "cell": {"a": 4.683}, "sites": [["V", "6f", 0.2503, 0, 0.5], ["Cr", "1a", 0, 0, 0], ["Co", "1b", 0.5, 0.5, 0.5]]}}, "values": {"formation_energy_eV_per_atom": -0.04, "energy_above_hull_meV_per_atom": 40, "cohesive_energy_eV_per_atom": 4.57, "band_gap_eV": 0.0, "states_at_fermi_level_per_eV_per_atom": 0.91, "unenhanced_sommerfeld_coefficient_mJ_per_K2_per_mol_of_atoms": 2.13, "density_g_per_cm3": 6.84, "volume_Å3_per_atom": 12.64, "magnetic_order": "antiferromagnetic", "kind_of_order_is_decided_in_this_method": true, "net_moment_μB_per_formula_unit": 0.0, "dimensions_of_bonding": 3, "is_polar": false, "nearest_neighbours_Å": {"V–V": 2.31, "V–Co": 2.6, "V–Cr": 2.61}, "neighbours": {"V": "10 V (1 at 2.31, 1 at 2.35 and 8 at 2.85 Å), 2 Co at 2.60 Å and 2 Cr at 2.61 Å", "Cr": "12 V at 2.61 Å [icosahedron]", "Co": "12 V at 2.60 Å [icosahedron]"}, "lowest_mixture_of_other_formulas": [{"formula": "V3Co", "space_group": "Pm-3n", "share_of_atoms": 0.5, "formation_energy_eV_per_atom": -0.16, "structure_is_from": "the Materials Project"}, {"formula": "V", "share_of_atoms": 0.375}, {"formula": "Cr", "share_of_atoms": 0.125}], "energy_above_that_mixture_meV_per_atom": 40}, "run_times": {"relaxation_and_ground_state": ["The learned potential PET-OMat, first guess at the structure, which DFT may not use (8 atoms): 11 s on 4 vCPUs (AMD EPYC).", "r²SCAN single point, 14 runs (8 atoms): from 4 s (432 k-points, light settings) to 81 s (432 k-points, spin-polarised, light settings) on 4 vCPUs, summing to 6.4 min.", "r²SCAN single point, 8 runs (spin-polarised): from 19 s (16 atoms, 216 k-points, light settings) to 1.8 min (32 atoms, 256 k-points, light settings) on 16 vCPUs (Intel Xeon), summing to 6.2 min.", "r²SCAN relaxation, 3 runs (432 k-points, spin-polarised): from 15 s (8 atoms, 6 steps) to 52 s (16 atoms, 5 steps) on 16 vCPUs (Intel Xeon), summing to 86 s.", "r²SCAN relaxation (8 atoms, 432 k-points, 5 steps): 12 s on 4 vCPUs (AMD EPYC).", "r²SCAN single point (16 atoms, 6×6×6 k-mesh, spin-polarised, light settings): 7.3 min on 16 vCPUs (Intel Xeon).", "r²SCAN single point (8 atoms, 432 k-points, spin-polarised, light settings): 73 s on 4 vCPUs (Intel Xeon).", "r²SCAN single point with band energies (16 atoms, 432 k-points, bands at 203 k-points, spin-polarised): 1.7 min on 16 vCPUs (Intel Xeon).", "Together these used 5.0 vCPU-hours."]}}